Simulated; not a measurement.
{"formula": "YMg2Zn2", "space_group": "I4/mmm", "property": "optical response and colour of a metal", "method": {"name": "r²SCAN", "program": "dft", "known_error": "In our tests on 21 metals, its reflectance near 633 nm missed the measured one by 4 percentage points in the median, but by 19 to 28 in copper, TiN and AuAl₂, and in an earlier test by 38 in VN."}, "notes": ["The spectrum is that of independent particles, without local fields or spin–orbit coupling. The free electrons' damping isn't calculated, but taken as 0.1 eV. The transitions between bands are smeared by 0.1 eV, and their lifetimes, which would smooth peaks and dips, are left out.", "A reflectance is a flat surface's at normal incidence, and the colour is that of its mirror reflection in daylight. They and ε are means over polarisations. The film is free-standing and has that mean ε, and the sunlight is AM1.5G. The sphere is far smaller than the wavelength, and a value for a range is a mean over photon energy. The dip is the lowest clear local minimum from 390 to 750 nm, and its place is only rough.", "The lowest plasmon is taken as the first energy at which ε₁ rises through zero with an ε₂ under 2, or under 5 if that zero is sharp. The strongest peak of energy loss can lie far higher. Over 8 eV ε₁ often grazes zero, so the plasmon can be many eV wide, and another zero could have counted. Its energy hasn't been tested against measurement."], "structure": {"cell": {"a": 4.172, "c": 12.03}, "sites": [["Y", "2a", 0, 0, 0], ["Mg", "4d", 0, 0.5, 0.25], ["Zn", "4e", 0, 0, 0.3998]], "relaxed_in": "r²SCAN", "starting_structure": "a calculated one from the Alexandria database"}, "values": {"unscreened_plasma_energy_of_free_electrons_eV": 6.23, "least_unscreened_plasma_energy_over_polarisations_eV": 5.55, "polarisation_of_plasmon_and_onset": "across c", "lowest_plasmon_eV": 12.22, "interband_onset_eV": null, "reflectance_percent": {"450 nm": 51, "550 nm": 64, "633 nm": 69, "650 nm": 69}, "permittivity_at_633_nm": {"ε1": -12, "ε2": 14}, "dip_in_reflectance": {"wavelength_nm": 430, "reflectance_percent": 50}, "interband_ε2": {"0.5 eV": 53, "0.75 eV": 28, "1 eV": 13, "1.25 eV": 13, "1.5 eV": 20, "2 eV": 13, "3 eV": 10, "5 eV": 4.2}, "plasmonic_quality_−ε1/ε2_at_633_nm": 0.85, "colour_CIELAB": {"L*": 84, "a*": 1, "b*": 11, "C*": 11}, "sunlight_absorbed_by_an_opaque_piece_percent": 31, "daylight_through_a_10_nm_film_percent": 34, "width_of_hyperbolic_range_eV": 0.0, "absorption_of_a_small_sphere_in_water_um2_per_um3": {"400 to 700 nm": 23, "700 to 1350 nm": 5.1}, "mean_interband_ε2_from_800_to_2500_nm": 22}, "ground_state": {"method": "r²SCAN", "program": "dft", "energy_above_hull_meV_per_atom": 50, "magnetic_order": "none"}, "notes_on_the_results": {"notes": ["The free electrons' plasma energy is 6.23 eV (6.5 across c and 5.6 along c). The plasmon is given for light polarised across c, where the crystal conducts best. With the transitions between bands, the lowest plasmon lies at 12.22 eV, where that polarisation's ε₁ rises through zero and ε₂, with the free electrons' part, is 0.26.", "Up to 8 eV, the mean ε₂ of the transitions between bands has a local peak of 22 at 1.6 eV. For light polarised across c, the ε₂ of the transitions between bands is already over 1 at 0.3 eV, the lowest energy that is looked at, so no onset is given. A clear window, in which it stays under 1 just above the plasmon, is looked for only where the plasmon lies under 5 eV.", "At 633 nm, depending on the polarisation, it reflects 71% across c and 65% along c, a contrast of 6 points.", "The absorption of a small sphere of it in water has no strong, clear peak between 0.5 and 5 eV, but rises to 116 μm² per μm³ by 5 eV. The sphere's plasmon needs ε₁ near −3.5 and a small ε₂."]}, "run_times": {"this_property": ["r²SCAN single point with independent-particle optics (5 atoms, 576 k-points, 65 bands, k·p interpolation between the k-points): 54 s on 4 vCPUs (Intel Xeon)."]}}